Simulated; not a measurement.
{"property": "core-level binding energies and their shifts (XPS)", "surface": "α-cristobalite SiO₂(101) with 2.4 OSiMe₃ and 2.4 OH per nm²", "species": "butanal (butanal), after a reaction on the surface. It has become C5H11O (with CH3 from the slab, bonded to the surface's Si). Within the slab 1 Si–C bond opened.", "structure_from": "r²SCAN+rVV10 in our DFT code relaxed it, after a search with a learned potential. That search was for the whole adsorbate and met this product on the way, so other products may lie lower, and the barrier to it wasn't calculated. In that functional it lies at -1.93 eV from the clean slab and the free adsorbate.", "series": ["Core levels of the products of the adsorption of aldehydes and ketones on α-cristobalite SiO₂(101) with 2.4 OSiMe₃ and 2.4 OH per nm², changing the groups on the carbonyl", "Core levels of the products of the adsorption of butanal on the metals, nitrides and oxides that meet in selective deposition, changing the surface"], "slab": "The slab was cut from the bulk crystal, with two sheets of tetrahedra. Its lowest layers are held at the bulk's places, and their cut bonds are capped with H. Its top was annealed with the learned potential PET-MAD-S 1.6, and r²SCAN+rVV10 then chose among several forms. SiMe₃ took the place of H in half of the silanols. Here its cell has 65 O, 36 Si, 56 H and 16 C in all, on 1.63 nm², which makes 0.61 of the added species per nm². The groups are crowded, and this is one of several ways to place them.", "definition": "A binding energy is the energy that takes one electron out of that atom's core shell, with the other electrons relaxed and the nuclei held, as in the main line of an X-ray photoelectron spectrum (XPS). It counts from the clean face's vacuum level, with the substrate's own lines held where they are on the clean face, as spectra are aligned in practice. A measured spectrum counts from the sample's Fermi level, and so lies several eV lower, so it's the distances between the lines here, the substrate's included, that compare with one. A shift is this line less the other, so that a positive one is a higher binding energy. Its initial-state part is the change in the depth of the shell's Kohn–Sham level without a hole, and its final-state part is the rest, which is negative where the hole is better screened. Satellites, multiplets and vibrations are left out.", "method": "Plane-wave PAW DFT in VASP 6.6.1, in r²SCAN, HSE06 and PBEsol, all on that one structure, with a cutoff of 450 eV, real-space projectors, Gaussian smearing of 0.05 eV, the Γ point, and the Coulomb kernel cut off across the vacuum. The PAW files are O, Si_GW, H and C. Each energy is the difference of two self-consistent total energies, with and without the hole (ΔSCF). The hole is spherical and has no spin, and the rest of the core is frozen. The runs have no spin. The electron leaves the slab. Our own classical correction turns the thin slab, with a hole in every cell, into a thick solid with one hole. It treats the hole as a charge in a layered dielectric (after Komsa and Pasquarello, Phys. Rev. Lett. 110, 095505, 2013), whose permittivity is the slab's own answer to a field in r²SCAN. With a hole the bands' fillings are held, with few or no empty bands, so VASP's warnings of too few bands and of their order are expected. The energy is minimised until a step gains under 3 meV, or for at most 16 steps (twice, if those still gain over 30), in PBEsol from the ground state's orbitals, and then in each other functional from the last one's. That aims at the state which grows out of the ground state, though where the hole pulls an empty level down, electrons can drift into it. Charges are Bader's, from critic2, and count the hole's own. They're only a rough guide to a shift, since a hole makes its atom's basin swell, and the border between two atoms of one element moves easily. So a species' gain of Bader electrons overstates what the hole draws from the slab, most of all where its atom is bonded to the surface. A bond here is a distance within about 0.4 Å of the sum of two covalent radii.", "scale": "The calculation gives only differences, so each functional is made to match one measured line of each element, which no shift depends on: O 1s at 539.9 eV in H2O gas (as given by Ozaki et al., 2016); C 1s at 290.84 eV in CH4 gas (as given by Wang and Chong, 2025); Si 2p3/2 at 107.1 eV in SiH4 gas (our estimate from the 107.3 eV that Ozaki et al., 2016 give for Si 2p, which we take for the doublet's centre).", "known_errors": "Our lab check was on OH, water and small molecules on oxides, half of them on TiO₂. r²SCAN missed 14 measured shifts between two lines of one element in one sample by 0.30 eV on average, or 11% of their mean size (HSE06 by 0.31 eV and PBEsol by 0.29 eV), and by 1.1 at most, and had the right sign in 14 of the 14 of 0.2 eV or more. It missed 4 distances between lines of unlike elements by 0.34 eV on average, or 0.16% (HSE06 by 0.26 eV and PBEsol by 0.53 eV), and by 0.5 at most. That met our own marks. It had no case like this one, with such a species on this sort of substrate, so these values' errors may be larger. On the molecules by which we chose the PAW files, r²SCAN's shifts differed on average from those of all-electron PySCF, whose whole core relaxes, by 0.03 eV for O (2%; 8 molecules; 0.05 eV in the final-state part alone), 0.05 eV for C (1%; 10 molecules; 0.03 eV in the final-state part alone) and 0.18 eV for Si (7%; 6 molecules; 0.11 eV in the final-state part alone). In tests on a few insulators and semiconductors, a line moved by 0.03 eV on average and 0.16 at most with the holes twice as far apart, at the same coverage (21 holes, in PBEsol); by 0.03 eV on average and 0.10 at most with a thicker slab (9 holes, in PBEsol); by 0.01 eV on average and 0.08 at most with a finer k-mesh (15 holes, in PBEsol); by 0.03 eV on average and 0.13 at most with a cutoff of 600 eV and exact projectors (9 holes, in r²SCAN). Between our thin slabs of one compound, the distance of the substrate's own lines from each other varies by up to about 0.4 eV (0.7 in SrTiO₃). No shift of a surface species from a free molecule was checked against measurements, and such a one also has the error of the face's vacuum level. The lines are for this coverage, and include the field of the species in the other cells. In three PBEsol tests outside metals, a quarter of the coverage moved a line by 0.14 to 0.37 eV, or 14 to 27% of the species' change to the vacuum level. A line also depends on its structure: bonds 0.02 Å shorter moved one molecule's Hf 4f by 0.22 eV.", "substrate": {"about": "Its own lines are of a hole on one atom near the clean slab's middle, which is only 7 Å under its outermost atoms, moved by their initial-state shifts to the mean of that element's atoms there.", "binding_energy_eV": {"Si 2p3/2": {"r²SCAN": 107.84, "HSE06": 107.87, "PBEsol": 107.58}, "O 1s": {"r²SCAN": 537.27, "HSE06": 537.23, "PBEsol": 537.22}}, "electronic_permittivity_in_the_slab's_middle_in_r²SCAN": 2.2, "change_of_the_vacuum_level_from_the_clean_face's_in_r²SCAN_eV": 0.06}, "lines": [{"line": "O 1s", "atom": "O1", "which_is": "O in C4H8O, bonded to C, and to Si of the surface", "atoms_like_it_with_itself": 1, "bond_lengths_ang": {"C": [1.43], "surface Si": [1.64]}, "height_over_the_clean_face's_outermost_heavy_atom_ang": -0.3, "binding_energy_eV": {"r²SCAN": 536.49, "HSE06": 536.45, "PBEsol": 536.56}, "shifts": [{"from": "the substrate's own line", "eV": {"r²SCAN": -0.77, "HSE06": -0.78, "PBEsol": -0.66}, "initial-state_part_in_r²SCAN_eV": -0.56, "final-state_part_in_r²SCAN_eV": -0.21}, {"from": "free butanal's O bonded to C", "eV": {"r²SCAN": -1.71, "HSE06": -1.75, "PBEsol": -1.73}, "initial-state_part_in_r²SCAN_eV": -0.49, "final-state_part_in_r²SCAN_eV": -1.22}], "in_r²SCAN": {"bader_charge_without_and_with_the_hole_e": [-1.39, -0.79], "species'_gain_of_bader_electrons_with_the_hole": 0.33, "correction_for_the_hole's_images_already_included_eV": 2.28}}, {"line": "C 1s", "atom": "C2", "which_is": "C in C4H8O, bonded to H, O and C, and to C of the surface", "atoms_like_it_with_itself": 1, "bond_lengths_ang": {"H": [1.1], "O": [1.43], "C": [1.52], "surface C": [1.52]}, "height_over_the_clean_face's_outermost_heavy_atom_ang": 0.0, "binding_energy_eV": {"r²SCAN": 291.09, "HSE06": 291.14, "PBEsol": 291.08}, "shifts": [{"from": "free butanal's C bonded to H, O and C", "eV": {"r²SCAN": -2.57, "HSE06": -2.65, "PBEsol": -2.51}, "initial-state_part_in_r²SCAN_eV": -1.09, "final-state_part_in_r²SCAN_eV": -1.48}], "in_r²SCAN": {"bader_charge_without_and_with_the_hole_e": [0.55, -0.54], "species'_gain_of_bader_electrons_with_the_hole": 0.63, "correction_for_the_hole's_images_already_included_eV": 2.32}}, {"line": "C 1s", "atom": "C3", "which_is": "C in C4H8O, bonded to 2 H and 2 C", "atoms_like_it_with_itself": 2, "bond_lengths_ang": {"H": [1.09, 1.1], "C": [1.52, 1.52]}, "height_over_the_clean_face's_outermost_heavy_atom_ang": 2.3, "binding_energy_eV": {"r²SCAN": 289.67, "HSE06": 289.69, "PBEsol": 289.69}, "shifts": [{"from": "free butanal's C bonded to 2 H and 2 C (the one at 290.87 eV in r²SCAN, 1.52 and 1.52 Å from its heavy neighbours)", "eV": {"PBEsol": -1.24}, "initial-state_part_in_r²SCAN_eV": -0.47, "final-state_part_in_r²SCAN_eV": -0.74}], "in_r²SCAN": {"bader_charge_without_and_with_the_hole_e": [0.0, -1.07], "species'_gain_of_bader_electrons_with_the_hole": 0.16, "correction_for_the_hole's_images_already_included_eV": 2.53}}, {"line": "C 1s", "atom": "C4", "which_is": "C in C4H8O, bonded to 3 H and C", "atoms_like_it_with_itself": 1, "bond_lengths_ang": {"H": [1.09, 1.09, 1.09], "C": [1.52]}, "height_over_the_clean_face's_outermost_heavy_atom_ang": 3.3, "binding_energy_eV": {"r²SCAN": 289.85, "HSE06": 289.86, "PBEsol": 289.84}, "shifts": [{"from": "free butanal's C bonded to 3 H and C", "eV": {"r²SCAN": -0.94, "HSE06": -0.94, "PBEsol": -0.97}, "initial-state_part_in_r²SCAN_eV": -0.36, "final-state_part_in_r²SCAN_eV": -0.58}], "in_r²SCAN": {"bader_charge_without_and_with_the_hole_e": [0.0, -1.08], "species'_gain_of_bader_electrons_with_the_hole": 0.12, "correction_for_the_hole's_images_already_included_eV": 2.62}}, {"line": "Si 2p3/2", "atom": "Si5", "which_is": "surface Si bonded to O and 2 C, and to O of the species", "atoms_like_it_with_itself": 1, "bond_lengths_ang": {"O": [1.65], "C": [1.85, 1.85], "species O": [1.64]}, "height_over_the_clean_face's_outermost_heavy_atom_ang": -1.2, "binding_energy_eV": {"r²SCAN": 106.25, "HSE06": 106.27, "PBEsol": 106.14}, "shifts": [{"from": "the substrate's own line", "eV": {"r²SCAN": -1.6, "HSE06": -1.6, "PBEsol": -1.45}, "initial-state_part_in_r²SCAN_eV": -1.4, "final-state_part_in_r²SCAN_eV": -0.2}], "in_r²SCAN": {"bader_charge_without_and_with_the_hole_e": [3.01, 2.62], "correction_for_the_hole's_images_already_included_eV": 2.23}}, {"line": "C 1s", "atom": "C6", "which_is": "surface C bonded to 3 H, and to C of the species", "atoms_like_it_with_itself": 1, "bond_lengths_ang": {"H": [1.09, 1.09, 1.09], "species C": [1.52]}, "height_over_the_clean_face's_outermost_heavy_atom_ang": -1.2, "binding_energy_eV": {"r²SCAN": 289.23, "HSE06": 289.23, "PBEsol": 289.19}, "in_r²SCAN": {"bader_charge_without_and_with_the_hole_e": [0.0, -1.09], "correction_for_the_hole's_images_already_included_eV": 2.25}}], "agreement_of_the_functionals": {"shifts_whose_sign_they_agree_on": 6, "shifts_whose_sign_they_disagree_on": 0, "their_mean_span": "0.09 eV, or 6% of the shifts' mean size"}, "clean_face's_top_atoms'_binding_energies_in_r²SCAN_eV": ["C bonded to 3 H and Si, 0.0 Å deep: 289.00", "Si bonded to O and 3 C, 1.4 Å deep: 105.70", "O bonded to H and Si, 3.3 Å deep: 537.76", "Si bonded to 4 O, 4.9 Å deep: 107.86", "O bonded to 2 Si, 2.7 Å deep: 536.72", "C bonded to 3 H and Si, 0.8 Å deep: 288.84", "C bonded to 3 H and Si, 1.9 Å deep: 288.60", "Si bonded to 4 O, 4.3 Å deep: 107.73"], "structure": {"about": "In Å, with z along the outward normal. The atoms with lines are numbered, and the rest of the species and the slab's nearest atoms follow.", "cell_ang": [[12.857, 0.0, 0.0], [-2.052, 12.692, 0.0], [0.0, 0.0, 26.0]], "atoms": ["O1 0.00 0.00 0.00", "C2 0.23 1.37 0.34", "C3 1.07 0.60 2.62", "C4 2.23 0.66 3.61", "Si5 -1.25 -0.57 -0.89", "C6 0.54 2.20 -0.89", "C 1.35 1.42 1.37", "H 2.02 0.07 4.50", "H 2.42 1.69 3.93", "H 3.15 0.28 3.16", "H 0.89 -0.44 2.32", "H 0.15 0.96 3.09", "H 2.27 1.07 0.89", "H 1.51 2.47 1.64", "H -0.69 1.76 0.82", "H -0.28 2.17 -1.61", "H 0.69 3.25 -0.63", "H 1.44 1.82 -1.38", "O -0.85 -0.51 -2.48", "C -1.48 -2.35 -0.44", "C -2.80 0.41 -0.59", "H 3.33 0.06 -0.77", "H -2.01 3.21 -0.21", "H -2.86 0.75 0.45", "H -3.67 -0.22 -0.79", "H -1.69 -2.44 0.63", "H -2.33 -2.78 -0.97", "H -2.87 1.28 -1.24", "H -0.60 -2.96 -0.66", "H 1.98 -0.48 -1.76", "H 3.71 3.90 0.63", "H 3.05 3.58 -0.96", "H 1.40 -2.52 0.33", "H 2.86 -2.48 1.31", "C 3.04 -0.63 -1.57", "Si -0.57 0.03 -3.96", "H -1.76 4.34 -1.55", "C -2.37 4.13 -0.67", "H -1.08 -3.22 -2.92"]}, "run_times": ["the ground state of a slab in VASP, in PBEsol and then r²SCAN and then HSE06, with its answer to a field (173 atoms): 1,679 s on 16 vCPUs (AMD EPYC).", "a core hole of a slab in VASP, in PBEsol and then r²SCAN and then HSE06, 6 runs (173 atoms): 945 to 2,129 s each on 16 vCPUs (AMD EPYC, Intel Xeon)."]}